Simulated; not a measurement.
{"series": "Rh(C2H4)2(Cp)* + O* → Rh(C2H4)2* + cyclo[CH(O)CHCHCHCH]* (Cp is cyclopentadienyl, C5H5) on Rh(211)", "what_changes": "the layer that covers the face", "about": "These values are gathered from the members' own records, and the series may have further members that aren't given here. A pair of members is compared in the methods that have both. The methods disagree on it if two put it in opposite orders, each by more than any stated margin, and it's otherwise too close to tell if one is within that margin. Signs are counted likewise. A percentage is null where the mean size is within the margin. Agreement between methods doesn't show that they're right.", "quantities": [{"quantity": "the top above the reactants, in eV", "methods_and_checks": ["Plane-wave PAW DFT. rev-vdW-DF2 made the structures and vibrations, from starts that learned potentials proposed, and r²SCAN+rVV10, optB88-vdW and RPBE are single points on those structures. optB88-vdW is close kin to rev-vdW-DF2, so their agreement shows little. RPBE has no dispersion, so it binds large fragments too weakly, to the slab and to each other. A star marks what is adsorbed. Energies are electronic, with no zero-point energy unless they say so. PET-MAD ran with D3 dispersion. A covered cell keeps its whole layer, and no barrier to getting through that is counted. Against 15 barriers of small molecules on Ru, Rh, Ir and NiAl, derived from measurements (three are those of functionals that match molecular beams, one of them RPBE), the mean absolute error was 0.41 eV (46% of the mean size) in rev-vdW-DF2, 0.50 (55%) in r²SCAN+rVV10, 0.35 (39%) in optB88-vdW and 0.16 (18%) in RPBE. On average rev-vdW-DF2 put the 7 from the gas 0.56 eV (77%) too low, the 5 splittings on the surface 0.29 eV (31%) too low and the 3 recombinations 0.28 eV (22%) too high. In rev-vdW-DF2, 29 differences between them of over 0.2 eV (0.87 on average) were 58% off, and 86% had the right sign. So rev-vdW-DF2 missed our pass mark (0.2 eV and 25%, with differences under 50% off and 85% right in sign). RPBE met it. Trends between faces are barely tested. No measured case had a halogen, a precursor or a large ligand, or was on Mo or a silicide. That check is of clean faces. Among spectators only two values were checked, water's binding among O on Ru and CO's barrier to burning among O on Rh (with 0.44 of a layer, against the measured 0.5), and the mean absolute error was 0.18 eV (20% of the mean size) in rev-vdW-DF2, 0.33 (37%) in r²SCAN+rVV10, 0.18 (21%) in optB88-vdW and 0.27 (30%) in RPBE. These are too few for a pass."], "members": [{"member": "none", "note": "On the lowest proposed path DFT couldn't converge this step's saddle, so the barrier is only an estimate, which may be too high or too low.", "rev-vdW-DF2": 0.79, "r²SCAN+rVV10": 0.83, "optB88-vdW": 0.76, "RPBE": 0.54}, {"member": "O*, 14 in the cell, or 7.9 a nm²", "note": "On the lowest proposed path DFT couldn't converge this step's saddle, so the barrier is only an estimate, which may be too high or too low. Its own record lists doubts. ", "r²SCAN+rVV10": 1.96, "optB88-vdW": 1.88, "RPBE": 1.28}]}]}